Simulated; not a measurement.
{"formula": "MnFe14Ge", "space_group": "Cmmm", "property": "electric field gradients and quadrupole couplings", "method": {"name": "r²SCAN", "program": "dft", "known_error": "In our tests on 74 crystals, none a known magnet or with a U, 83 quadrupole couplings lay typically 10% from the measured ones, but small ones can be far off, and in four salts with nearly degenerate d orbitals Fe's Mössbauer splittings were mostly 1.6 to 3 times too large."}, "notes": ["The gradients are for atoms at rest. Vzz is the tensor's principal value of largest size. A coupling is the size of eQVzz/h, for the isotope's tabulated quadrupole moment Q (Stone, IAEA, INDC(NDS)-0833, 2021). A site's number counts its element's sites in the structure's order.", "The gradients are those of the magnetic state, whose order, uneven filling of the orbitals or slight distortion can give a site a gradient or an asymmetry that the structure's symmetry forbids. Where it makes a site's atoms differ, the largest is given. An NQR line leaves out the hyperfine field of that order, which would split it.", "The remaining notes are on the crystal's structure and ground state.", "r²SCAN puts the magnetic metals Cr, Fe and Co too low in energy beside many of their compounds, so one that has been made can seem unstable, most of all where that element is among its competing phases.", "r²SCAN can give a metal moments that are too large, or that the real one lacks, and can choose the wrong order."], "caution": "Some of these results are doubtful; see the notes after them.", "values": {"sites": {"Mn": {"Vzz_1e21_V_per_m2": 4.5, "asymmetry": 0.18, "Vzz_axis": "along a", "isotope": "55Mn", "quadrupole_coupling_size_MHz": 35.9, "highest_NQR_line_MHz": 10.7}, "Fe1": {"Vzz_1e21_V_per_m2": -0.58, "asymmetry": 0.52}, "Fe2": {"Vzz_1e21_V_per_m2": 1.23, "asymmetry": 0.19}, "Fe3": {"Vzz_1e21_V_per_m2": 6.15, "asymmetry": 0.16}, "Fe4": {"Vzz_1e21_V_per_m2": -0.35, "asymmetry": 0.35}, "Fe5": {"Vzz_1e21_V_per_m2": 3.22, "asymmetry": 0.12}, "Fe6": {"Vzz_1e21_V_per_m2": 2.98, "asymmetry": 0.15}, "Ge": {"Vzz_1e21_V_per_m2": 1.7, "asymmetry": 0.1, "isotope": "73Ge", "quadrupole_coupling_size_MHz": 8.04, "highest_NQR_line_MHz": 1.34}}}, "structure": {"cell": {"a": 5.773, "b": 8.135, "c": 8.116}, "sites": [["Mn", "2a", 0, 0, 0], ["Fe", "2c", 0.5, 0, 0.5], ["Fe", "2d", 0, 0, 0.5], ["Fe", "4e", 0.25, 0.25, 0], ["Fe", "4f", 0.25, 0.25, 0.5], ["Fe", "8n", 0, 0.2489, 0.2478], ["Fe", "8o", 0.2494, 0, 0.2573], ["Ge", "2b", 0.5, 0, 0]], "relaxed_in": "r²SCAN", "starting_structure": "a calculated one from the Alexandria database"}, "ground_state": {"method": "r²SCAN", "program": "dft", "energy_above_hull_meV_per_atom": 37, "magnetic_order": "ferromagnetic"}, "notes_on_the_results": {"notes": ["By Löwdin's projections, Mn's d orbitals hold 5.85 electrons, and dxy + dx²−y² − (dxz + dyz)/2 − dz² is +0.09, with z along the axis of Vzz. These counts move charge from anions to cations, so they compare only between sites with like neighbours, and to about 0.03 electron. A positive imbalance makes Vzz more positive, but uneven p orbitals, which aren't counted, often outweigh it.", "At Fe1, Fe2, Fe3, Fe4, Fe5, Fe6 and Ge, a coarser mesh of k-points may change the gradient by up to a quarter, or by 0.04 × 10²¹ V/m² where it is small."]}, "run_times": {"this_property": ["r²SCAN single point with electric field gradients, 2 runs (16 atoms, spin-polarised): 86 s (500 k-points) and 2.3 min (968 k-points) on 16 vCPUs (AMD EPYC).", "r²SCAN single point (16 atoms, 1,024 k-points, spin-polarised): 2.6 min on 16 vCPUs (AMD EPYC).", "Together these used 1.7 vCPU-hours."]}}